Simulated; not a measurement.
{"formula": "YAu2Zn2Ga", "space_group": "P-3m1", "property": "optical response and colour of a metal", "method": {"name": "r²SCAN", "program": "dft", "known_error": "In our tests on 21 metals, its reflectance near 633 nm missed the measured one by 4 percentage points in the median, but by 19 to 28 in copper, TiN and AuAl₂, and in an earlier test by 38 in VN."}, "notes": ["The spectrum is that of independent particles, without local fields or spin–orbit coupling. The free electrons' damping isn't calculated, but taken as 0.1 eV. The transitions between bands are smeared by 0.1 eV, and their lifetimes, which would smooth peaks and dips, are left out.", "A reflectance is a flat surface's at normal incidence, and the colour is that of its mirror reflection in daylight. They and ε are means over polarisations. The film is free-standing and has that mean ε, and the sunlight is AM1.5G. The sphere is far smaller than the wavelength, and a value for a range is a mean over photon energy.", "r²SCAN puts the filled d bands of Au too high, so any transitions from them begin too low, in a true metal by some tenths of an eV.", "The lowest plasmon is taken as the first energy at which ε₁ rises through zero with an ε₂ under 2, or under 5 if that zero is sharp. The strongest peak of energy loss can lie far higher. Over 8 eV ε₁ often grazes zero, so the plasmon can be many eV wide, and another zero could have counted. Its energy hasn't been tested against measurement."], "structure": {"cell": {"a": 4.488, "c": 6.301}, "sites": [["Y", "1a", 0, 0, 0], ["Au", "2d", "1/3", "2/3", 0.2651], ["Zn", "2d", "1/3", "2/3", 0.715], ["Ga", "1b", 0, 0, 0.5]], "relaxed_in": "r²SCAN", "starting_structure": "a calculated one from the Alexandria database"}, "values": {"unscreened_plasma_energy_of_free_electrons_eV": 5.87, "least_unscreened_plasma_energy_over_polarisations_eV": 5.64, "polarisation_of_plasmon_and_onset": "none, as they are those of the mean ε", "lowest_plasmon_eV": 12.65, "interband_onset_eV": null, "reflectance_percent": {"450 nm": 63, "550 nm": 72, "633 nm": 69, "650 nm": 69}, "permittivity_at_633_nm": {"ε1": -14, "ε2": 21}, "interband_ε2": {"0.5 eV": 77, "0.75 eV": 84, "1 eV": 59, "1.25 eV": 34, "1.5 eV": 22, "2 eV": 21, "3 eV": 8.7, "5 eV": 6.0}, "plasmonic_quality_−ε1/ε2_at_633_nm": 0.64, "colour_CIELAB": {"L*": 88, "a*": -4, "b*": 5, "C*": 6}, "sunlight_absorbed_by_an_opaque_piece_percent": 27, "daylight_through_a_10_nm_film_percent": 21, "width_of_hyperbolic_range_eV": 0.0, "absorption_of_a_small_sphere_in_water_um2_per_um3": {"400 to 700 nm": 16, "700 to 1350 nm": 3.5}, "mean_interband_ε2_from_800_to_2500_nm": 55}, "ground_state": {"method": "r²SCAN", "program": "dft", "energy_above_hull_meV_per_atom": 82, "magnetic_order": "none"}, "notes_on_the_results": {"notes": ["The free electrons' plasma energy is 5.87 eV (6.0 across c and 5.6 along c). With the transitions between bands, the lowest plasmon lies at 12.65 eV, where the mean ε₁ rises through zero and ε₂, with the free electrons' part, is 1.0.", "Up to 8 eV, the mean ε₂ of the transitions between bands has a local peak of 87 at 0.7 eV. It is already over 1 at 0.3 eV, the lowest energy that is looked at, so no onset is given. A clear window, in which it stays under 1 just above the plasmon, is looked for only where the plasmon lies under 5 eV.", "At 633 nm, depending on the polarisation, it reflects 72% across c and 63% along c, a contrast of 9 points.", "The absorption of a small sphere of it in water has no strong, clear peak between 0.5 and 5 eV, but rises to 74 μm² per μm³ by 5 eV. The sphere's plasmon needs ε₁ near −3.5 and a small ε₂."]}, "run_times": {"this_property": ["r²SCAN single point with independent-particle optics (6 atoms, 700 k-points, 83 bands, k·p interpolation between the k-points): 74 s on 4 vCPUs (Intel Xeon)."]}}